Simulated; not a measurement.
{"formula": "GeSeBr", "space_group": "C2/m", "property": "orbital make-up of the electronic states", "method": {"name": "r²SCAN+rVV10, with Löwdin's projections of the states", "program": "our DFT code", "known_error": "In our tests on 61 crystals, our DFT code and VASP agreed within 0.05 eV on a centre and 1 point on a share nine times in ten, but another choice of orbitals often changes a share by 10 to 60% of itself, and typically moves a centre by 0.1 eV, or by 0.3 for an early metal's d and 0.7 for a metal's p."}, "notes": ["Our DFT code projects the states on free atoms' orbitals, made orthogonal by Löwdin's method, and our own script averages over energy, so counts and shares are approximate.", "A shell's centre is the mean energy of the middle 80% of its filled states, over all its element's atoms, and its marks are the means around their 10% and 90% points. Its count includes its share of the bonds, so a formally empty shell has one too.", "Energies are from the valence-band top, and states are counted down to −17 eV. A shell may have gaps between its marks, so its centre is a mean and needn't be a level. Weight in a distant band can pull a mark far out, and the centre too.", "The shares of the highest filled and the lowest empty state are means over any states that are degenerate with them. Those within 0.3 eV can differ, since a flatter band nearby can outweigh that state.", "The rest of the states lies in shells that aren't named, such as most elements' outer s, or in no orbital, as between the atoms.", "These states are calculated without spin–orbit coupling, which would split Br 4p and Se 4p.", "The remaining notes are on the crystal's structure and ground state.", "The gap in r²SCAN+rVV10 is typically 20 to 30% too narrow, by our tests."], "values": {"filled_shells": {"Ge 4s": {"electrons_per_atom": 1.3, "centre_eV": -9.43, "lower_mark_eV": -14.8, "upper_mark_eV": -5.5}, "Ge 4p": {"electrons_per_atom": 2.3, "centre_eV": null, "lower_mark_eV": null, "upper_mark_eV": -2.1}, "Se 4p": {"electrons_per_atom": 4.3, "centre_eV": -2.39, "lower_mark_eV": -5.8, "upper_mark_eV": -0.7}, "Br 4p": {"electrons_per_atom": 5.2, "centre_eV": -2.44, "lower_mark_eV": -4.8, "upper_mark_eV": -1.1}}, "shares_within_0.3_eV_of_the_valence_band_top_percent": {"Se 4p": 74, "Br 4p": 13, "Ge 4p": 7, "Ge 4s": 4, "the rest": 2}, "shares_within_0.3_eV_of_the_conduction_band_bottom_percent": {"Ge 4s": 37, "Se 4p": 36, "Br 4p": 16, "Ge 4p": 4, "the rest": 7}, "shares_of_the_highest_filled_state_percent": {"Se 4p": 77, "Br 4p": 13, "Ge 4s": 5, "Ge 4p": 4, "the rest": 2}, "shares_of_the_lowest_empty_state_percent": {"Se 4p": 41, "Ge 4s": 32, "Br 4p": 11, "Ge 4p": 5, "the rest": 11}}, "structure": {"cell": {"a": 13.82, "b": 3.645, "c": 9.972, "beta": 131.61}, "sites": [["Ge", "4i", 0.0908, 0, 0.1619], ["Se", "4i", 0.4173, 0, 0.6938], ["Br", "4i", 0.2755, 0, 0.2021]], "relaxed_in": "r²SCAN+rVV10", "starting_structure": "a calculated one from the Alexandria database"}, "ground_state": {"method": "r²SCAN+rVV10", "program": "our DFT code", "energy_above_hull_meV_per_atom": 22, "magnetic_order": "none"}, "notes_on_the_results": {"notes": ["Part of Ge 4p lies far down, among the s bands, which pull its lower mark down to −13.7 eV, and can pull its centre too, which comes out at −5.24 eV, so neither is given as a value."]}, "run_times": {"this_property": ["Our DFT code, r²SCAN+rVV10 single point with density of states (6 atoms, 7×7×7 k-mesh, 16×16×16 k-mesh for the density of states): 74 s on 16 vCPUs (Intel Xeon)."]}}